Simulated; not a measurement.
{"formula": "Na2Cr(CO3)(PO4)", "space_group": "P2_1/m", "property": "orbital make-up of the electronic states", "method": {"name": "r²SCAN+U (U = 1 eV on Cr), with Löwdin's projections of the states", "program": "our DFT code", "known_error": "In our tests on eleven compounds of Cr to Ni, VASP's U, which acts on other orbitals than our DFT code's, gave the d states 1 to 9 points more of the valence edge, in one made the lowest empty state another band's, and moved the d states' centre up by up to 0.4 eV and the anion's p down by up to 0.6 in the five where those were compared, while another choice of orbitals often changes a share by 10 to 60% of itself."}, "notes": ["Our DFT code projects the states on free atoms' orbitals, made orthogonal by Löwdin's method, and our own script averages over energy, so counts and shares are approximate.", "A shell's centre is the mean energy of the middle 80% of its filled states, over all its element's atoms, and its marks are the means around their 10% and 90% points. Its count includes its share of the bonds, so a formally empty shell has one too.", "What a shell has below the lowest energy that is counted, as in the 2s bands of N, O and F, is left out, so its count can be short.", "Energies are from the valence-band top, and states are counted down to −12 eV. A shell may have gaps between its marks, so its centre is a mean and needn't be a level. Weight in a distant band can pull a mark far out, and the centre too.", "The U lowers the filled states of the shell that it acts on and raises the empty ones, so these figures depend on its size.", "The shares of the highest filled and the lowest empty state are means over any states that are degenerate with them. Those within 0.3 eV can differ, since a flatter band nearby can outweigh that state.", "The rest of the states lies in shells that aren't named, such as most elements' outer s, or in no orbital, as between the atoms. Most metals' empty p shells aren't projected on, so their neighbours' counts and shares take in part of that weight.", "The remaining notes are on the crystal's structure and ground state.", "In our tests on oxides, the gap in r²SCAN with a U missed measured ones by 0.5 eV on average, and was about as often too wide as too narrow.", "r²SCAN+U can choose the wrong magnetic order, or give one to a crystal that really has none."], "structure": {"cell": {"a": 5.14, "b": 6.442, "c": 8.869, "beta": 91.45}, "sites": [["Na", "4f", 0.2376, 0.01, 0.2663], ["Cr", "2e", 0.2128, 0.25, 0.8501], ["C", "2e", 0.2809, 0.25, 0.5818], ["P", "2e", 0.7146, 0.25, 0.0757], ["O", "2e", 0.0525, 0.25, 0.6428], ["O", "2e", 0.3176, 0.25, 0.4445], ["O", "2e", 0.4146, 0.25, 0.0481], ["O", "2e", 0.4695, 0.25, 0.6846], ["O", "2e", 0.8488, 0.25, 0.9224], ["O", "4f", 0.2036, 0.558, 0.8325]], "relaxed_in": "r²SCAN+U (U = 1 eV on Cr)", "starting_structure": "a calculated one from the Materials Project"}, "values": {"filled_shells": {"Cr 3d": {"electrons_per_atom": 4.1, "centre_eV": -1.88, "lower_mark_eV": -5.8, "upper_mark_eV": -0.1}, "C 2p": {"electrons_per_atom": 1.4, "centre_eV": -6.1, "lower_mark_eV": -6.7, "upper_mark_eV": -4.8}, "P 3p": {"electrons_per_atom": 1.1, "centre_eV": -5.58, "lower_mark_eV": -6.5, "upper_mark_eV": -2.9}, "O 2p": {"electrons_per_atom": 5.0, "centre_eV": -3.32, "lower_mark_eV": -6.9, "upper_mark_eV": -1.0}}, "shares_within_0.3_eV_of_the_valence_band_top_percent": {"Cr 3d": 54, "O 2p": 42, "P 3p": 1, "the rest": 3}, "shares_within_0.3_eV_of_the_conduction_band_bottom_percent": {"Cr 3d": 68, "O 2p": 21, "P 3p": 1, "the rest": 9}, "shares_of_the_highest_filled_state_percent": {"Cr 3d": 52, "O 2p": 45, "the rest": 3}, "shares_of_the_lowest_empty_state_percent": {"Cr 3d": 71, "O 2p": 14, "P 3p": 3, "the rest": 12}}, "ground_state": {"method": "r²SCAN+U", "program": "our DFT code", "energy_above_hull_meV_per_atom": 4, "magnetic_order": "antiferromagnetic"}, "run_times": {"this_property": ["Our DFT code, r²SCAN+U single point with density of states (48 atoms, 3×3×3 k-mesh, 7×7×7 k-mesh for the density of states, spin-polarised): 3.9 min on 16 vCPUs (AMD EPYC)."]}}